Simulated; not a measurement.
{"formula": "Rb3Tl3MgCl8", "space_group": "R-3m", "property": "refractive index and optical absorption", "method": {"name": "r²SCAN+rVV10 by independent particles, moved to HSE06's gap, without excitons, local fields, phonons or spin–orbit coupling", "program": "dft", "known_error": "In our tests on 54 crystals with direct gaps over 1.2 eV, it missed the refractive index measured below the gap by 3% on average, while Abbe numbers were about a quarter too high, and absorption near the edge was often only half the measured."}, "notes": ["If p, d or f levels of Tl form a band edge, spin–orbit coupling mixes them, which can brighten a weak or forbidden transition, though not one that parity forbids, and can shrink the spread between polarisations.", "The onsets share the error of HSE06's gap. In our tests on ten halides of Tl or Pb, HSE06 without spin–orbit coupling missed the measured gap by 0.3 eV on average, either way.", "In our tests on five halides of Tl or Pb, HSE06's gap with the coupling was 0.4 to 1.0 eV narrower than the measured one.", "Coordinates of k are in the reciprocal axes of the conventional cell.", "The remaining notes are on the crystal's structure and ground state.", "Without spin–orbit coupling, the gap in r²SCAN+rVV10 of a halide of Tl or Pb is typically about 10% too narrow.", "With spin–orbit coupling a gap in r²SCAN+rVV10 is usually too narrow, so it needn't be nearer the real one than the gap without."], "caution": "Some of these results are doubtful; see the notes after them.", "values": {"refractive_index_at_long_wavelengths": 1.72, "electronic_permittivity": 2.97, "refractive_index_at_589_nm": 1.76, "refractive_index_at_589_nm_by_polarisation": {"across c": 1.75, "along c": 1.78}, "birefringence_at_long_wavelengths": 0.024, "birefringence_at_589_nm": 0.028, "abbe_number": 29, "onset_of_direct_absorption_at_1_per_μm_eV": 4.92, "onset_above_band_gap_eV": 0.12, "onset_of_direct_absorption_at_10_per_μm_eV": 5.15, "direct_absorption_at_589_nm_per_μm": 0, "efficiency_of_an_ideal_solar_cell_0.5_μm_thick_by_direct_absorption_percent": 0.0}, "structure": {"cell": {"a": 9.043, "c": 21.652}, "sites": [["Rb", "9d", 0.5, 0, 0.5], ["Tl", "9e", 0.5, 0, 0], ["Mg", "3b", 0, 0, 0.5], ["Cl", "6c", 0, 0, 0.2513], ["Cl", "18h", 0.1332, 0.8668, 0.568]], "relaxed_in": "r²SCAN+rVV10", "starting_structure": "a calculated one from the Alexandria database"}, "ground_state": {"method": "r²SCAN+rVV10", "program": "dft", "energy_above_hull_meV_per_atom": 57, "magnetic_order": "none"}, "notes_on_the_results": {"notes": ["Every transition is moved up by 0.63 eV, which makes the least direct gap 4.80 eV, as in HSE06. That is also its band gap.", "The transition across r²SCAN+rVV10's least direct gap, at the zone-boundary point k = (0.5, 0, 0.5), is forbidden or nearly so: its Kane energy 2|p|²/m is under 0.01 eV. The first transition at that point whose mean Kane energy is 1 eV or more lies 0.89 eV higher.", "Some polarisation reaches 1 per μm at 4.85 eV, and at 5.02 eV all of them do, a spread of 0.17 eV. By axis, it is first reached at 5.02 eV across c and 4.85 eV along c.", "Up to 12 eV, the mean ε₂, smoothed by 0.1 eV, has peaks of 3.9 at 6.4 eV, 4.5 at 7.3 eV and 2.5 at 10.3 eV.", "Spin–orbit coupling, which is left out, narrows the least direct gap by 0.25 eV, and may move the onsets by as much."]}, "run_times": {"this_property": ["HSE06 single point with band energies (15 atoms, 16 k-points, bands at 5 k-points): 42 s on 16 vCPUs (Intel Xeon).", "r²SCAN+rVV10 single point with independent-particle optics (15 atoms, 50 k-points, 154 bands, k·p interpolation between the k-points): 76 s on 4 vCPUs (Intel Xeon).", "r²SCAN+rVV10 single point with independent-particle optics (15 atoms, 50 k-points, 1 k-point for the optics, 42 empty bands): 40 s on 4 vCPUs (Intel Xeon).", "Together these used 19 vCPU-minutes."]}}